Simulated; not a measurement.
{"formula": "TbB3O6", "space_group": "Pbcn", "property": "band gap", "method": {"name": "HSE06, without phonons or spin–orbit coupling", "program": "our DFT code"}, "notes": ["HSE06's band edges were sought on its k-mesh, at points where the ground state's bands lie at or near their edges, and where its own levels pointed to a narrower gap. So a place that symmetry doesn't fix is usually taken from those bands, and is only rough.", "Real 4f levels can lie within the gap, and absorb light below it.", "Coordinates of k are in the reciprocal axes of the conventional cell.", "The remaining notes are on the crystal's structure and ground state.", "A real form can lie above another if it is made at high pressure or temperature. DFT can also misrank two forms, as r²SCAN puts rutile above anatase, and hcp Co above bcc.", "Tb is calculated as trivalent, with its 4f electrons held in the core, so their moment and levels are left out. Its PAW file is pslibrary's, regenerated with an added f projector that was set by agreement with VASP."], "caution": "The crystal's structure or ground state is in some doubt; see the notes after the results.", "values": {"band_gap_eV": 7.22, "gap_type": "indirect", "valence_top_at": "near k = (0.33, 0, 0)", "conduction_bottom_at": "Γ", "least_direct_gap_eV": 7.28, "least_direct_gap_at": "near k = (0.11, 0, 0)"}, "structure": {"cell": {"a": 8.268, "b": 6.089, "c": 7.761}, "sites": [["Tb", "4c", 0, 0.0091, 0.25], ["B", "4c", 0, 0.5118, 0.25], ["B", "8d", 0.1841, 0.3829, 0.5061], ["O", "8d", 0.0811, 0.3586, 0.3663], ["O", "8d", 0.1162, 0.3398, 0.6679], ["O", "8d", 0.1607, 0.0605, 0.9933]], "relaxed_in": "r²SCAN", "starting_structure": "a calculated one from the Materials Project"}, "ground_state": {"method": "r²SCAN", "program": "our DFT code", "energy_above_hull_meV_per_atom": 26, "band_gap_eV": 5.97, "magnetic_order_without_4f_moments": "none"}, "notes_on_the_results": {"notes": ["At their nearest, the two edges' k-points lie 0.25 Å⁻¹ apart.", "The remaining notes are on the crystal's structure and ground state.", "The crystal lies 26 meV per atom above another structure of this formula, one from the Materials Project in space group Pnma.", "Tb's filled 4f level can really lie above the anions' bands, and narrow the gap greatly. Tb₂O₃'s measured optical gap is 3.8 eV (quoted by Gillen et al., arXiv:1208.0503), while in our test HSE06 gave 5.1 with Tb's 4f shell frozen."], "on_the_method": {"known_error": "In our tests on 19 crystals other than halides to which it gave over 6 eV, HSE06 missed the measured gap, mostly an edge of absorption, by 0.65 eV on average, and was usually too narrow."}}, "run_times": {"this_property": ["Our DFT code, HSE06 single point with band energies (40 atoms, 3×3×3 k-mesh, bands at 8 k-points): 6.5 min on 16 vCPUs (AMD EPYC)."]}}